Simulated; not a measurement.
{"formula": "Ag3SiF7", "space_group": "Cm", "property": "phonon spectrum", "method": {"name": "harmonic phonons by finite displacements in r²SCAN", "program": "Our DFT code for the forces and phonopy 4.13 for the interpolation, with our own scripts for the force constants and sums", "known_error": "In our tests of r²SCAN, 11 of 136 crystals with a measured structure had an imaginary mode, and in 7 crystals whose lowest mode was at 20i to 73i cm⁻¹, VASP's lay within 9 cm⁻¹ of it."}, "notes": ["The force constants are from frozen waves at 6 distinct wavevectors, on a superlattice that is at least 10 Å across.", "The LO–TO splitting is from Born charges and ε∞ found by perturbation theory in our DFT code with r²SCAN.", "The optical frequencies at Γ are without the shift of the longitudinal modes.", "The zone's boundary is listed only where a wave doubles the cell.", "The dispersion's lines are in the reciprocal axes of the conventional cell, and run from Γ up to the wave that doubles the primitive cell. A point with * is interpolated, which is least sure for the lowest branches, and can make a real mode imaginary. At ζ = 0 the longitudinal modes have their shift for that direction.", "A negative frequency is an imaginary one.", "Wavevectors q are in the reciprocal axes of the conventional cell.", "The remaining notes are on the crystal's structure and ground state.", "r²SCAN puts Cu's and Ag's filled d levels too high, so such a compound's gap is typically 1 to 2 eV too narrow, and can close."], "caution": "Some of these results are doubtful; see the notes after them.", "structure": {"cell": {"a": 7.152, "b": 7.198, "c": 5.945, "beta": 111.52}, "sites": [["Ag", "2a", 0, 0, 0], ["Ag", "4b", 0.0599, 0.2254, 0.4437], ["Si", "2a", 0.5027, 0, 0.9668], ["F", "2a", -0.0767, 0, 0.5881], ["F", "2a", 0.3993, 0, 0.1877], ["F", "2a", 0.6093, 0, 0.7573], ["F", "4b", 0.168, 0.3337, 0.1284], ["F", "4b", 0.3427, 0.1677, 0.8193]], "relaxed_in": "r²SCAN", "starting_structure": "a calculated one from the Alexandria database"}, "values": {"has_imaginary_modes": true, "most_imaginary_frequency_cm-1": -17, "most_imaginary_at": "q = (1/2, 1/2, 1/2)", "highest_frequency_cm-1": 787, "optical_frequencies_at_gamma_cm-1": [42, 44, 49, 62, 70, 75, 89, 101, 120, 122, 137, 142, 201, 257, 258, 268, 294, 325, 391, 404, 408, 452, 460, 465, 476, 480, 645, 687, 718, 726], "highest_longitudinal_frequency_at_gamma_cm-1": 787, "frequencies_at_zone_boundary_cm-1": {"q = (1/2, 1/2, 1/2)": [-17, 30, 37, 39, 49, 51, 72, 75, 85, 95, 102, 109, 129, 145, 152, 205, 261, 268, 271, 292, 336, 392, 399, 407, 454, 464, 466, 476, 489, 644, 700, 729, 754], "q = (1, 0, 0)": [-11, 20, 30, 41, 52, 66, 66, 71, 80, 101, 102, 113, 125, 145, 154, 204, 264, 271, 280, 302, 325, 390, 394, 409, 462, 465, 470, 476, 480, 639, 695, 737, 752], "q = (1, 0, 1/2)": [14, 34, 39, 43, 52, 62, 64, 72, 80, 87, 97, 122, 123, 148, 155, 202, 261, 274, 277, 296, 330, 388, 398, 406, 463, 466, 471, 474, 487, 641, 709, 734, 738], "q = (0, 0, 1/2)": [24, 33, 41, 43, 53, 54, 73, 80, 82, 83, 95, 122, 124, 127, 148, 206, 250, 260, 283, 289, 339, 390, 405, 411, 445, 461, 474, 475, 475, 651, 695, 724, 785], "q = (1/2, 1/2, 0)": [29, 38, 41, 51, 54, 66, 70, 74, 77, 86, 100, 117, 129, 134, 158, 200, 254, 269, 285, 290, 332, 393, 397, 405, 457, 463, 465, 480, 494, 642, 691, 722, 772]}, "dispersion_cm-1": {"(ζ, 0, 0)": {"ζ = 0": [0, 0, 0, 42, 45, 49, 69, 70, 82, 89, 106, 122, 124, 142, 173, 206, 257, 258, 268, 294, 326, 391, 404, 408, 452, 462, 476, 477, 480, 646, 705, 718, 771], "ζ = 1/2*": [24, 25, 34, 50, 54, 64, 69, 73, 85, 86, 97, 118, 131, 146, 148, 206, 258, 267, 279, 288, 331, 397, 400, 401, 459, 465, 466, 475, 489, 642, 701, 734, 756], "ζ = 1": [-11, 20, 30, 41, 52, 66, 66, 71, 80, 101, 102, 113, 125, 145, 154, 204, 264, 271, 280, 302, 325, 390, 394, 409, 462, 465, 470, 476, 480, 639, 695, 737, 752]}, "(0, ζ, 0)": {"ζ = 0": [0, 0, 0, 44, 49, 51, 62, 75, 75, 92, 101, 120, 131, 137, 162, 201, 258, 258, 275, 302, 325, 391, 405, 408, 452, 460, 465, 478, 496, 645, 687, 726, 778], "ζ = 1/2*": [18, 28, 42, 45, 51, 60, 65, 74, 78, 91, 103, 120, 126, 143, 149, 199, 261, 266, 274, 304, 327, 397, 400, 401, 459, 462, 464, 476, 489, 642, 695, 727, 767], "ζ = 1": [-11, 20, 30, 41, 52, 66, 66, 71, 80, 101, 102, 113, 125, 145, 154, 204, 264, 271, 280, 302, 325, 390, 394, 409, 462, 465, 470, 476, 480, 639, 695, 737, 752]}, "(0, 0, ζ)": {"ζ = 0": [0, 0, 0, 42, 45, 49, 63, 70, 77, 89, 102, 120, 122, 142, 173, 201, 257, 258, 268, 294, 339, 392, 404, 409, 452, 461, 475, 476, 480, 651, 689, 718, 783], "ζ = 1/4*": [23, 26, 33, 42, 52, 54, 62, 72, 77, 86, 98, 119, 122, 135, 164, 204, 252, 259, 278, 292, 339, 391, 405, 410, 449, 461, 475, 475, 478, 651, 692, 721, 784], "ζ = 1/2": [24, 33, 41, 43, 53, 54, 73, 80, 82, 83, 95, 122, 124, 127, 148, 206, 250, 260, 283, 289, 339, 390, 405, 411, 445, 461, 474, 475, 475, 651, 695, 724, 785]}}, "density_of_states": {"bin_width_cm-1": 40, "percent_of_modes": [8, 16, 11, 9, 0, 3, 9, 4, 3, 5, 4, 12, 3, 0, 0, 0, 3, 3, 5, 1], "percent_imaginary": 0.8}, "mean_frequency_cm-1": null, "zero_point_energy_meV_per_atom": null, "vibrational_entropy_J_per_K_mol_atoms": null, "isochoric_heat_capacity_J_per_K_mol_atoms": null}, "ground_state": {"method": "r²SCAN", "program": "our DFT code", "energy_above_hull_meV_per_atom": 26, "magnetic_order": "none"}, "notes_on_the_results": {"notes": ["There are imaginary modes at 2 of the 6 wavevectors that were calculated. The lowest calculated mode is 17i cm⁻¹ at q = (1/2, 1/2, 1/2). It has 73% of its kinetic energy on Ag and 24% on F. So the crystal would probably distort at 0 K, unless zero-point motion prevents it. Heat can make such a structure stable, which harmonic phonons can't show.", "The sums over the modes don't count as values, since they need every mode to be real. With every imaginary mode, which is 0.8% of all, taken as a real one of the same size, the sums over the zone give a mean frequency of 279 cm⁻¹, a zero-point energy of 51.8 meV per atom, and at 298 K an entropy of 31.0 and a heat capacity of 20.5 J/(K·mol of atoms). The lowest gap in the spectrum runs from 182 to 199 cm⁻¹.", "The remaining notes are on the crystal's structure and ground state.", "The crystal's relaxation moved far from the starting structure."]}, "run_times": {"this_property": ["Our DFT code, r²SCAN single point (11 atoms, 6×6×6 k-mesh): 22 s on 4 vCPUs (AMD EPYC).", "Our DFT code, r²SCAN single point, 161 runs: from 6 s (11 atoms, 6×6×6 k-mesh) to 24 s (22 atoms, 108 k-points) on 16 vCPUs, summing to 42 min.", "Our DFT code, r²SCAN DFPT permittivity and Born charges with their ground state (11 atoms, 96 k-points, further k-points of its own for the field's response): 25 s on 16 vCPUs (AMD EPYC).", "phonopy, phonon spectrum and thermal properties from given force constants (11 atoms): 3 s on 4 vCPUs (AMD EPYC).", "phonopy, phonon density of states from given force constants (11 atoms): 2 s on 4 vCPUs (AMD EPYC).", "phonopy, phonon dispersion from given force constants (11 atoms): 1 s on 4 vCPUs (AMD EPYC).", "Together these used 11 vCPU-hours."]}}